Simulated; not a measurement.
{"formula": "K2CrF5", "space_group": "C2/c", "property": "band gap", "method": {"name": "HSE06, without phonons or spin–orbit coupling", "program": "dft", "known_error": "In our tests on 44 magnetic insulators of 3d metals, HSE06 missed the measured gap, mostly an edge of absorption, by 0.7 eV on average, and was usually too wide."}, "notes": ["Excitations within a partly filled d shell can absorb light far below this gap.", "Coordinates of k are in the reciprocal axes of the conventional cell.", "The remaining notes are on the crystal's structure and ground state.", "r²SCAN+U can choose the wrong magnetic order, or give one to a crystal that really has none."], "caution": "The crystal's structure or ground state is in some doubt; see the notes after the results.", "values": {"band_gap_eV": 5.29, "gap_type": "indirect, but nearly direct", "least_direct_gap_eV": 5.3, "least_direct_gap_at": "zone-boundary point k = (0.5, 0.5, 0)", "sizes_of_the_largest_moments_within_atomic_spheres_μB": {"Cr": 2.41}}, "structure": {"cell": {"a": 12.73, "b": 6.1, "c": 7.441, "beta": 122.17}, "sites": [["K", "8f", 0.1624, 0.4895, 0.4757], ["Cr", "4a", 0, 0, 0], ["F", "4e", 0, 0.8901, 0.25], ["F", "8f", 0.0519, 0.2831, 0.1185], ["F", "8f", 0.1686, 0.0906, 0.6279]], "relaxed_in": "r²SCAN+U (U = 1 eV on Cr)", "starting_structure": "a calculated one from the Alexandria database"}, "ground_state": {"method": "r²SCAN+U", "program": "dft", "energy_above_hull_meV_per_atom": 23, "band_gap_eV": 3.5, "magnetic_order": "antiferromagnetic", "kind_of_order_is_decided_in_this_method": false}, "notes_on_the_results": {"notes": ["The remaining notes are on the crystal's structure and ground state.", "The crystal lies 23 meV per atom above another structure of this formula, one built by analogy with a form of Rb₂CrF₅, in space group Pnma.", "The magnetic order is undecided, since the lowest states are too close to rank with confidence.", "The gap depends on the order: in r²SCAN+U and on the same k-points, another state, with a net moment of 3.0 μB per formula unit, has a gap that is 0.36 eV narrower."]}, "run_times": {"this_property": ["HSE06 single point with band energies (16 atoms, 3×3×3 k-mesh, bands at 7 k-points, spin-polarised): 53 s on 16 vCPUs (Intel Xeon)."]}}